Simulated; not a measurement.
{"formula": "Zr3Ti2Sb3", "space_group": "P6_3/mcm", "property": "altermagnetism and spin splitting", "method": {"name": "r²SCAN", "program": "dft", "known_error": "Its classing of a given order agreed with a second analysis for all 137 antiferromagnets in our tests, and r²SCAN overstated the largest splitting by 40% in the one metal that we set against photoemission (Yang et al., arXiv:2405.12575)."}, "caution": "The crystal's structure or ground state is in some doubt; see the notes after the results.", "structure": {"cell": {"a": 8.295, "c": 5.587}, "sites": [["Zr", "6g", 0.2464, 0, 0.25], ["Ti", "4d", "1/3", "2/3", 0], ["Sb", "6g", 0.6041, 0, 0.25]], "relaxed_in": "r²SCAN", "starting_structure": "a calculated one from the Alexandria database"}, "values": {"is_altermagnet": true, "largest_spin_moment_within_a_sphere_μB": 0.4, "wave_type": "g", "mean_splitting_in_the_top_1_eV_of_filled_states_eV": 0.025, "mean_splitting_in_the_bottom_1_eV_of_empty_states_eV": 0.029, "largest_splitting_in_those_filled_states_eV": 0.183, "largest_spin_polarisation_of_a_current_percent": 0, "is_clearly_below_other_sorts_of_order": false, "best_other_order_less_best_altermagnet_meV_per_magnetic_atom": 1.4}, "ground_state": {"method": "r²SCAN", "program": "dft", "energy_above_hull_meV_per_atom": 35, "magnetic_order": "antiferromagnetic", "kind_of_order_is_decided_in_this_method": false}, "notes_on_the_results": {"notes": ["In the calculated order, spins are opposed in all of the Ti–Ti pairs at 2.79 Å. The real crystal's pattern can be another.", "It is an altermagnet, of g-wave type. No translation or inversion takes one spin's atoms to the other's, but a sixfold screw rotation does. So the two spins' bands are split, with a sign that changes across four surfaces through Γ. Of the orders that were searched, the best that isn't an altermagnet lies within 4 meV per Ti of it, which is too close to rank. An order that alternates from cell to cell is no altermagnet. For each of the 3 distinct ways to double the cell, the one that is most like this order was also run, with no atom moved from this order's own relaxed structure. The lowest of those, which alternates across the (001) planes, lies within 4 meV per Ti of it, which is too close to rank. The energy that is given for the best other order counts the lowest of the doubled cells too.", "The splittings leave out spin–orbit coupling, and are between each band and the same band of the other spin at its k-point. A mean splitting is over a mesh of 251 k-points that is skewed to keep off the planes where symmetry allows no splitting. The largest splitting found in the top 1 eV of the filled states is 0.18 eV, between −0.07 and +0.12 eV from the Fermi level, at a point near k = (0.37, 0.25, 0.42). Bands are paired in order of energy, which understates a splitting where they cross. By its symmetry, a current is unpolarised in every direction. Here k is in the reciprocal axes of the conventional cell.", "The remaining notes are on the crystal's structure and ground state.", "The magnetic order is undecided, since the lowest states are too close to rank with confidence. DFT often gives a metal weak moments that the real one lacks, so this one's may not be real."]}, "run_times": {"this_property": ["r²SCAN single point with band energies (16 atoms, 324 k-points, bands at 125 k-points, spin-polarised): 45 s on 16 vCPUs (AMD EPYC).", "r²SCAN single point, 7 runs (spin-polarised): from 51 s (16 atoms, 288 k-points) to 5.8 min (32 atoms, 144 k-points) on 16 vCPUs, summing to 18 min.", "Together these used 5.1 vCPU-hours."]}}